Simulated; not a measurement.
{"formula": "Gd3BiO4I4", "space_group": "Amm2", "property": "altermagnetism and spin splitting", "method": {"name": "r²SCAN+rVV10", "program": "dft", "known_error": "Its classing of a given order agreed with a second analysis for all 137 antiferromagnets in our tests, so it is as sure as the calculated order and structure."}, "notes": ["These values belong to the calculated collinear order, which may well not be the real one, and another order would have others.", "The values leave out spin–orbit coupling.", "The remaining notes are on the crystal's structure and ground state.", "Without spin–orbit coupling, a wide gap in r²SCAN+rVV10 of an oxide of Bi is typically within about 10% of the measured edge of absorption.", "With spin–orbit coupling a gap in r²SCAN+rVV10 is usually too narrow, so it needn't be nearer the real one than the gap without.", "r²SCAN+rVV10 can choose the wrong magnetic order, or give one to a crystal that really has none."], "caution": "The crystal's structure or ground state is in some doubt; see the notes after the results.", "structure": {"cell": {"a": 3.966, "b": 7.95, "c": 18.392}, "sites": [["Gd", "2a", 0, 0, 0], ["Gd", "4e", 0.5, 0.2484, 0.1241], ["Bi", "2a", 0, 0, 0.4988], ["O", "2b", 0.5, 0, 0.063], ["O", "2b", 0.5, 0, 0.5629], ["O", "4d", 0, 0.2482, 0.5627], ["I", "2a", 0, 0, 0.2254], ["I", "2a", 0, 0, 0.7244], ["I", "4e", 0.5, 0.2404, 0.8978]], "relaxed_in": "r²SCAN+rVV10", "starting_structure": "a calculated one, made by putting other elements into a structure from the Materials Project or the Crystallography Open Database and relaxing it with the learned potential PET-OMat"}, "values": {"is_altermagnet": false, "largest_spin_moment_within_a_sphere_μB": 6.86}, "ground_state": {"method": "r²SCAN+rVV10", "program": "dft", "energy_above_hull_meV_per_atom": 5, "magnetic_order": "antiferromagnetic", "kind_of_order_is_decided_in_this_method": false}, "notes_on_the_results": {"notes": ["In the calculated order, spins are opposed in all of the Gd1–Gd2 pairs at 3.61 Å and in none of the Gd2–Gd2 pairs at 3.95 Å. An element's sites are numbered as they come in the structure. The real crystal's pattern can be another.", "It isn't an altermagnet, since a translation takes one spin's atoms to the other's, which makes the two spins' bands the same at every k-point. None of the orders that were searched is one.", "The remaining notes are on the crystal's structure and ground state.", "The magnetic order is undecided, since the lowest states are too close to rank with confidence.", "The gap depends on the order: in r²SCAN+rVV10 and on the same k-points, another state, with a net moment of 7.0 μB per formula unit, has a gap that is 0.07 eV narrower.", "The ground state's band edges weren't searched for again with spin–orbit coupling, so its gap with that may be too wide."]}}